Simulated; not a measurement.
{"formula": "Li8PbO6", "space_group": "R-3", "property": "Seebeck coefficient against doping and temperature", "of": {"carriers": "electrons"}, "method": {"name": "Boltzmann equation at a constant relaxation time, on r²SCAN's bands with spin–orbit coupling", "program": "The DFT code and BoltzTraP2 26.3.1", "known_error": "In our only tests with gaps over 1 eV in r²SCAN, on three oxides and TiCoSb, whose gaps reach 2.2 eV, it fell short of all 14 measured coefficients, typically by a third."}, "notes": ["BoltzTraP2 interpolated the bands from 218 k-points that symmetry leaves distinct, and misses further points near the edges by about 3 meV.", "Each mass is that of one parabolic band with as many electrons and the same conductivity or Seebeck coefficient.", "The values without an axis are for grains of all orientations side by side.", "While one sign of carrier conducts, the coefficient depends on how the relaxation time changes with energy, and not on its length. The second set of values has scattering in proportion to the density of states, which in doped crystals missed measurements by more, nearly always falling short, and sometimes had the wrong sign.", "The highest power factor is sought among the dopings of 10¹⁷ to 10²¹ per cm³ that give the coefficient the carriers' own sign, and leave the Fermi level within 0.5 eV of the gap.", "Doping only moves the Fermi level in the static crystal's bands, which is crude at 10²¹ per cm³. Phonon drag and polarons are left out, and whether the crystal can be so doped or so heated isn't calculated.", "The remaining notes are on the crystal's structure and ground state.", "The gap in r²SCAN is typically 20 to 30% too narrow, by our tests."], "structure": {"cell": {"a": 5.521, "c": 15.626}, "sites": [["Li", "6c", 0, 0, 0.3491], ["Li", "18f", 0.0199, 0.3712, 0.8787], ["Pb", "3a", 0, 0, 0], ["O", "18f", 0.0083, 0.3559, 0.7507]], "relaxed_in": "r²SCAN", "starting_structure": "a measured one from the Crystallography Open Database"}, "values": {"net_doping_per_cm3": [1e+18, 1e+19, 1e+20, 1e+21], "seebeck_coefficient_microvolt_per_K": {"300 K": [-454, -260, -98, -25], "600 K": [-547, -350, -167, -49], "900 K": [-603, -405, -216, -70]}, "seebeck_coefficient_with_scattering_by_density_of_states_microvolt_per_K": {"300 K": [-400, -209, -61, 1], "600 K": [-489, -293, -115, -2], "900 K": [-541, -343, -155, -10]}, "seebeck_coefficient_by_axis_microvolt_per_K": {"a": {"300 K": [-454, -260, -98, -25], "600 K": [-547, -350, -168, -50], "900 K": [-604, -406, -216, -72]}, "c": {"300 K": [-453, -260, -97, -24], "600 K": [-546, -349, -166, -47], "900 K": [-601, -404, -214, -67]}}, "conductivity_over_relaxation_time_1e18_per_ohm_m_s": {"300 K": [0.036, 0.36, 3.4, 22], "600 K": [0.033, 0.33, 3.1, 21], "900 K": [0.03, 0.3, 2.8, 19]}, "conductivity_over_relaxation_time_by_axis_1e18_per_ohm_m_s": {"a": {"300 K": [0.034, 0.34, 3.2, 21], "600 K": [0.031, 0.31, 2.9, 20], "900 K": [0.028, 0.28, 2.7, 19]}, "c": {"300 K": [0.041, 0.4, 3.7, 24], "600 K": [0.037, 0.37, 3.5, 23], "900 K": [0.033, 0.33, 3.1, 21]}}, "fermi_level_above_the_conduction_band_bottom_eV": {"300 K": [-0.07, -0.01, 0.1, 0.38], "600 K": [-0.2, -0.08, 0.07, 0.37], "900 K": [-0.35, -0.17, 0.02, 0.35]}, "conductivity_mass_in_electron_masses": {"300 K": [0.77, 0.78, 0.84, 1.3], "600 K": [0.85, 0.86, 0.9, 1.3], "900 K": [0.95, 0.95, 1.0, 1.4]}, "seebeck_mass_in_electron_masses": {"300 K": [0.73, 0.74, 0.76, 0.82], "600 K": [0.76, 0.76, 0.77, 0.82], "900 K": [0.78, 0.78, 0.79, 0.8]}, "highest_power_factor_over_relaxation_time_1e10_W_per_m_K2_s": {"300 K": 3.4, "600 K": 8.8, "900 K": 15}, "doping_at_that_power_factor_per_cm3": {"300 K": 5e+19, "600 K": 1e+20, "900 K": 2e+20}, "seebeck_coefficient_at_that_power_factor_microvolt_per_K": {"300 K": -137, "600 K": -141, "900 K": -151}, "gap_of_these_bands_eV": 3.12}, "ground_state": {"method": "r²SCAN", "program": "dft", "energy_above_hull_meV_per_atom": 0, "magnetic_order": "none"}, "notes_on_the_results": {"notes": ["The bands have a gap of 3.12 eV, against a gap of 3.10 eV without spin–orbit coupling.", "Within 0.3 eV of their bottom, the conduction bands have minima at Γ (one valley)."]}, "run_times": {"this_property": ["r²SCAN+SOC single point with band energies, 3 runs (15 atoms, 4×4×4 k-mesh): from 6 s (bands at 56 k-points) to 12 s (bands at 164 k-points) on 16 vCPUs (AMD EPYC), summing to 27 s.", "BoltzTraP2, band interpolation and Boltzmann transport (15 atoms, 11 bands, 218 irreducible k-points): 9 s on 4 vCPUs (Intel Xeon).", "BoltzTraP2, band interpolation and search for valleys (15 atoms, 11 bands, 218 irreducible k-points): 4 s on 4 vCPUs (Intel Xeon).", "Together these used 8.1 vCPU-minutes."]}}